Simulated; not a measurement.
{"formula": "LiLa4CoO8", "space_group": "Cmmm", "property": "phonon spectrum", "method": {"name": "harmonic phonons by finite displacements in r²SCAN+U", "program": "The DFT code for the forces and phonopy 4.13 for the interpolation, with our own scripts for the force constants and sums", "known_error": "In our tests of r²SCAN on magnetic insulators, mostly with a U, the highest optical frequency at Γ, without any longitudinal shift, was typically 1% from the measured one and at worst 35% (17 crystals), and the entropy, which lacks the spins' part, up to 22% too low (4)."}, "notes": ["The force constants are from frozen waves at 8 distinct wavevectors, on a superlattice that is at least 10 Å across.", "Its magnetic state has less symmetry than its space group, as has any distortion that comes with it, which can split modes, and where it makes two kinds of one named point, the softer is listed.", "The LO–TO splitting is from Born charges and ε∞ found by perturbation theory with PBEsol+U, on the crystal as relaxed in PBEsol+U, with a U of 3.32 eV on Co, so the longitudinal modes and the highest frequency are less sure than the rest.", "The sums over the modes are given whether or not the crystal survives to each temperature, and leave out anharmonicity, thermal expansion and the spins' part.", "An instability between the calculated wavevectors could be missed, as could a weak one to a uniform strain.", "The Debye temperature is that of a Debye spectrum with the same mean frequency, and can lie far from the usual one, which rests on the sound waves.", "The dispersion's lines are in the reciprocal axes of the conventional cell, and run from Γ up to the wave that doubles the primitive cell. A point with * is interpolated, which is least sure for the lowest branches, and can make a real mode imaginary. At ζ = 0 the longitudinal modes have their shift for that direction. The moments make some equivalent directions unlike. Each line is only one of those, and its indices don't say which.", "Wavevectors q are in the reciprocal axes of the conventional cell. After ≡ comes the shortest equivalent one.", "The remaining notes are on the crystal's structure and ground state.", "In our tests on oxides, the gap in r²SCAN with a U missed measured ones by 0.5 eV on average, and was about as often too wide as too narrow.", "r²SCAN+U can choose the wrong magnetic order, or give one to a crystal that really has none."], "caution": "Some of these results are doubtful; see the notes after them.", "values": {"has_imaginary_modes": null, "highest_frequency_cm-1": 731, "optical_frequencies_at_gamma_cm-1": [18, 84, 92, 96, 108, 113, 126, 142, 147, 154, 158, 173, 177, 185, 193, 218, 223, 231, 232, 234, 249, 284, 292, 293, 305, 325, 367, 402, 404, 405, 411, 517, 523, 532, 533, 535, 672, 673, 716], "frequencies_at_zone_boundary_cm-1": {"q = (1, 0, 0) ≡ (0, 1, 0)": [38, 59, 63, 78, 82, 102, 108, 121, 126, 147, 149, 151, 151, 155, 160, 173, 173, 174, 179, 197, 226, 244, 259, 260, 290, 293, 305, 325, 369, 397, 404, 404, 407, 517, 523, 532, 533, 535, 557, 672, 673, 716], "q = (1, 0, 1/2) ≡ (0, 1, 1/2)": [55, 81, 84, 95, 96, 108, 113, 124, 128, 138, 143, 143, 150, 169, 193, 194, 194, 226, 232, 232, 234, 243, 283, 283, 287, 289, 307, 378, 382, 402, 404, 410, 421, 441, 480, 492, 502, 551, 604, 618, 724, 728], "q = (1/2, 1/2, 1/2)": [68, 69, 84, 87, 91, 110, 112, 121, 138, 142, 153, 160, 200, 200, 206, 206, 208, 215, 230, 236, 265, 279, 280, 284, 323, 331, 337, 339, 352, 397, 398, 423, 445, 450, 457, 457, 552, 554, 641, 665, 668, 676], "q = (1/2, 1/2, 0)": [72, 82, 87, 88, 102, 104, 105, 109, 133, 134, 147, 147, 161, 170, 181, 188, 199, 205, 231, 243, 257, 259, 277, 279, 285, 300, 312, 350, 355, 376, 387, 403, 454, 456, 477, 499, 504, 554, 606, 617, 723, 730], "q = (0, 0, 1/2)": [77, 90, 91, 94, 99, 102, 109, 112, 116, 129, 146, 151, 163, 174, 177, 186, 200, 220, 232, 248, 252, 257, 274, 287, 304, 305, 311, 314, 317, 371, 378, 396, 468, 471, 476, 501, 503, 558, 604, 618, 724, 731]}, "dispersion_cm-1": {"(ζ, 0, 0)": {"ζ = 0": [0, 0, 0, 18, 84, 92, 104, 108, 113, 126, 147, 154, 158, 173, 177, 185, 193, 218, 220, 231, 232, 234, 249, 283, 284, 292, 293, 305, 325, 367, 402, 405, 411, 470, 517, 523, 532, 535, 548, 673, 712, 716], "ζ = 1/2*": [61, 79, 88, 89, 104, 108, 109, 116, 125, 131, 146, 150, 157, 169, 180, 193, 205, 207, 235, 236, 248, 265, 283, 287, 289, 295, 313, 315, 376, 380, 392, 408, 432, 470, 474, 501, 504, 553, 606, 617, 723, 730], "ζ = 1": [38, 59, 63, 78, 82, 102, 108, 121, 126, 147, 149, 151, 151, 155, 160, 173, 173, 174, 179, 197, 226, 244, 259, 260, 290, 293, 305, 325, 369, 397, 404, 404, 407, 517, 523, 532, 533, 535, 557, 672, 673, 716]}, "(0, ζ, 0)": {"ζ = 0": [0, 0, 0, 18, 84, 92, 96, 108, 113, 126, 142, 147, 154, 158, 173, 177, 192, 218, 223, 229, 231, 232, 234, 249, 292, 293, 305, 325, 367, 402, 404, 405, 411, 500, 523, 532, 533, 535, 542, 672, 673, 716], "ζ = 1/2*": [40, 41, 59, 72, 82, 85, 95, 109, 117, 126, 144, 148, 157, 163, 163, 173, 186, 194, 194, 215, 225, 248, 252, 269, 270, 291, 319, 319, 380, 392, 404, 404, 407, 508, 523, 532, 533, 535, 550, 672, 673, 716], "ζ = 1": [38, 59, 63, 78, 82, 102, 108, 121, 126, 147, 149, 151, 151, 155, 160, 173, 173, 174, 179, 197, 226, 244, 259, 260, 290, 293, 305, 325, 369, 397, 404, 404, 407, 517, 523, 532, 533, 535, 557, 672, 673, 716]}, "(0, 0, ζ)": {"ζ = 0": [0, 0, 0, 18, 84, 92, 96, 113, 121, 126, 142, 154, 158, 173, 177, 185, 193, 215, 223, 231, 232, 234, 249, 279, 284, 292, 293, 308, 325, 367, 402, 404, 411, 470, 517, 523, 532, 533, 550, 672, 713, 716], "ζ = 1/4*": [52, 57, 70, 83, 89, 99, 100, 111, 124, 125, 143, 156, 162, 166, 179, 193, 211, 211, 226, 229, 244, 248, 252, 287, 295, 296, 298, 315, 322, 369, 393, 402, 424, 478, 505, 506, 512, 556, 564, 654, 718, 725], "ζ = 1/2": [77, 90, 91, 94, 99, 102, 109, 112, 116, 129, 146, 151, 163, 174, 177, 186, 200, 220, 232, 248, 252, 257, 274, 287, 304, 305, 311, 314, 317, 371, 378, 396, 468, 471, 476, 501, 503, 558, 604, 618, 724, 731]}}, "density_of_states": {"bin_width_cm-1": 40, "percent_of_modes": [0, 6, 12, 10, 10, 8, 8, 8, 4, 6, 5, 4, 4, 5, 1, 1, 2, 3, 1]}, "mean_frequency_cm-1": 294, "mean_frequency_by_element_cm-1": {"Li": 427, "La": 133, "Co": 309, "O": 355}, "debye_temperature_of_the_mean_frequency_K": 563, "widest_gap_cm-1": 0, "zero_point_energy_meV_per_atom": 54.6, "vibrational_free_energy_meV_per_atom": {"50 K": 54, "100 K": 52, "200 K": 40, "298 K": 20, "600 K": -82, "1000 K": -273}, "vibrational_entropy_J_per_K_mol_atoms": {"50 K": 1.9, "100 K": 6.7, "200 K": 16.3, "298 K": 23.8, "600 K": 39.5, "1000 K": 51.8}, "isochoric_heat_capacity_J_per_K_mol_atoms": {"50 K": 4.2, "100 K": 10.2, "200 K": 17.3, "298 K": 20.6, "600 K": 23.6, "1000 K": 24.4}, "isochoric_specific_heat_at_298_K_J_per_g_K": 0.384, "mean_on_site_force_constant_N_per_m": {"Li": 86, "La": 184, "Co": 434, "O": 145}, "rms_displacement_along_one_axis_at_298_K_Å": null, "rms_displacement_along_one_axis_at_0_K_Å": null, "rms_displacement_by_axis_at_298_K_Å": null}, "structure": {"cell": {"a": 5.301, "b": 12.978, "c": 5.304}, "sites": [["Li", "2a", 0, 0, 0], ["La", "4i", 0, 0.3619, 0], ["La", "4j", 0, 0.1373, 0.5], ["Co", "2c", 0.5, 0, 0.5], ["O", "4i", 0, 0.1804, 0], ["O", "4j", 0, 0.3212, 0.5], ["O", "8o", 0.2546, 0, 0.2556]], "relaxed_in": "r²SCAN+U (U = 2.3 eV on Co)", "starting_structure": "a calculated one from the Materials Project"}, "ground_state": {"method": "r²SCAN+U", "program": "dft", "energy_above_hull_meV_per_atom": 0, "magnetic_order": "antiferromagnetic"}, "notes_on_the_results": {"notes": ["The optical frequencies at Γ are without the shift of the longitudinal modes, which takes none above the highest.", "The zone's boundary is listed only where a wave doubles the cell. The softest mode there has 68% of its kinetic energy on O and 32% on La, and moves the atoms mostly along a. O moves furthest.", "The spectrum has no gap wider than 6 cm⁻¹.", "A mode at Γ or on the zone's boundary is too soft, beside the calculation's noise, to be sure of its frequency or that it's real, so the displacements are unsettled and may be far off, and the sums at 50 to 200 K are less sure than the rest.", "The forces are those of its calculated antiferromagnetic order at 0 K."]}, "run_times": {"this_property": ["r²SCAN+U single point, 119 runs (spin-polarised): from 28 s (28 atoms, 96 k-points) to 6.5 min (56 atoms, 48 k-points) on 16 vCPUs, summing to 4.9 h.", "PBEsol+U single point, 2 runs (28 atoms, 36 k-points, spin-polarised): 40 to 57 s each on 4 vCPUs (Intel Xeon).", "PBEsol+U single point (28 atoms, 120 k-points, spin-polarised): 35 s on 16 vCPUs (Intel Xeon).", "PBEsol+U search for the lowest filling of the orbitals (28 atoms, 9 k-points, spin-polarised, light settings): 2.6 min on 4 vCPUs (Intel Xeon).", "PBEsol+U relaxation (28 atoms, 36 k-points, spin-polarised, 6 steps): 61 s on 16 vCPUs (Intel Xeon).", "PBEsol+U single point with band energies, 2 runs (28 atoms, 120 k-points, spin-polarised): 53 s (bands at 49 k-points) and 61 s (bands at 22 k-points) on 16 vCPUs (Intel Xeon).", "PBEsol+U DFPT permittivity and Born charges with their ground state (28 atoms, 45 k-points, further k-points of its own for the field's response, spin-polarised): 2.7 min on 16 vCPUs (AMD EPYC).", "phonopy, phonon spectrum and thermal properties from given force constants (14 atoms): 4 s on 4 vCPUs (AMD EPYC).", "phonopy, phonon density of states from given force constants (14 atoms): 2 s on 4 vCPUs (AMD EPYC).", "phonopy, phonon dispersion from given force constants (14 atoms): 2 s on 4 vCPUs (AMD EPYC).", "Together these used 81 vCPU-hours."]}}